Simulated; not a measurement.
{"material": "amorphous Al₂SiO₅", "defect": "F in place of O", "method": "These results are calculated by density functional theory, in the hybrid HSE06 unless a key names another functional. The film is modelled by 6 periodic cells, with no surface, which were chosen from 8 for a low energy, a wide gap and few dangling bonds. First the learned potential PET-MAD-S 1.6 quenched them from the melt at about 70 K/ps, with springs to keep hot anions from pairing. r²SCAN then aged each by keeping whichever of over 100 local disturbances lowered it, and r²SCAN+rVV10 relaxed it to zero stress. Plain r²SCAN then relaxed its atoms once more. Each site is a random O atom of a cell. The film only relaxes about the defect, and isn't melted or annealed with it, so an impurity that was there during growth may be bonded otherwise. Our plane-wave PAW DFT code relaxed each charge at fixed volume and spin, first in r²SCAN (500 eV) from distorted starts and from the neighbouring charges' structures, and then in HSE06 (450 eV) from the best of those, at the k-point (¼, ¼, ¼), with Γ too for the band edges. Spin–orbit coupling and zero-point motion are left out. Charged cells have Kumagai and Oba's correction, and vertical levels that of Gake et al., both in our own code, with the film's dielectric constants from perturbation theory in r²SCAN, at Γ in one to three of its cells.", "known_error": "In our tests, mostly on vacancies, H and main-group guests in oxides and nitrides, a site's thermodynamic level in HSE06 moved by 0.05 eV in VASP at the same structures (root mean square), by 0.2 in a cell four times as large, and by 0.2 with 60% more starts, which moved a mean of six sites by 0.1. Most hardly moved, and a few by 1 eV or more. Those starts moved HSE06's vertical levels by 0.4 eV, and formation energies in both HSE06 and r²SCAN by 0.2, apart from two sites in Si₃N₄. Where we compared them, HSE06's gaps of such cells lay from about 1.5 eV under measured ones (SiO₂ and AlN) to about 1 over (Nb₂O₅), so whether a level near an edge is in a real film's gap isn't settled.", "check_against_measurements": "In HSE06, eleven vertical levels in amorphous oxides were 0.9 eV from measured absorption, photoemission and detrapping energies (root mean square), which misses our bar of 0.6, though an absorption also has the attraction that these leave out. The error in a change was 1.2 eV, against 2.1 for predicting none. HSE06's thermodynamic levels in two silicate glasses failed against redox potentials in melts: under 80% of pairs were in order, and changes were worse than predicting none. A melt compensates each charge and these cells don't, and the errors follow the defect's charge, by about 1 eV for each unit.", "warnings": ["Some of these results are doubtful; see the notes after them."], "definitions": "A level is the Fermi level at which two relaxed charges are equal in energy, whatever barrier lies between them. A vertical level keeps the atoms of its first charge, and has no attraction between electron and hole. Each method's edges are its own highest filled and lowest empty levels of the same cell with nothing added. They can be tail states, and they and the film's own traps can lie on the miscoordinated atoms that a fast quench leaves. U is the level at which a charge gains an electron less that at which it loses one. It is given only at sites where every carrier is on or beside the defect, so its mean needn't be the difference of the mean levels. A carrier counts as spread if under about half of it lies in a sphere of 15 atoms' volume. So small a cell can't hold a shallow, hydrogen-like state. A state with no unpaired electron is spin-restricted. Each method has its own state of each charge, which is the lowest that it found, except that one with a spread carrier has to be 0.7 eV lower to count, and one with a carrier trapped elsewhere 0.5 eV. Charges that weren't tried can be lower, as the film itself can trap further carriers. A bond is any contact within 0.45 Å of the covalent radii's sum that no third atom bridges at over 80°. Formation energies have the Fermi level at the method's own valence edge, and exchange atoms with F₂ molecules and O₂ molecules. They leave out what the glass itself gained, where undoing the defect shows a gain.", "charges_tried": ["+1", "0", "−1"], "sites": 6, "levels": [{"charges": "+1/0", "above_valence_edge_in_hse06_ev": {"mean": 4.76, "standard_deviation": 0.42, "sites": 6}, "below_conduction_edge_in_hse06_ev": {"mean": 0.98, "standard_deviation": 0.39, "sites": 6}, "above_valence_edge_by_site_in_hse06_ev": [4.44, 4.3, 5.29, 4.88, 5.21, 4.45], "above_valence_edge_where_all_carriers_are_on_or_beside_the_defect_in_hse06_ev": {"mean": 4.87, "standard_deviation": 0.42, "sites": 3}, "above_valence_edge_in_r2scan_ev": {"mean": 3.88, "standard_deviation": 0.54, "sites": 6}, "notes_on_hse06": ["At 3 of the 6 sites a carrier lies mainly on the film's atoms beyond the defect's first neighbours at charge 0, in a trap that the film has anyway or that the defect made.", "At 2 of the 6 sites the spin changes on the atoms beside the F, and hardly on the F itself."]}, {"charges": "0/−1", "above_valence_edge_in_hse06_ev": {"mean": 3.46, "standard_deviation": 0.96, "sites": 6}, "below_conduction_edge_in_hse06_ev": {"mean": 2.28, "standard_deviation": 0.95, "sites": 6}, "above_valence_edge_by_site_in_hse06_ev": [5.02, 3.72, 3.35, 2.07, 3.48, 3.12], "above_valence_edge_where_all_carriers_are_on_or_beside_the_defect_in_hse06_ev": {"mean": 2.59, "standard_deviation": 0.74, "sites": 2}, "above_valence_edge_in_r2scan_ev": {"mean": 2.6, "standard_deviation": 0.98, "sites": 6}, "notes_on_hse06": ["At 2 of the 6 sites a carrier lies mainly on the film's atoms beyond the defect's first neighbours at charge 0, in a trap that the film has anyway or that the defect made.", "At 2 of the 6 sites the spin changes on the atoms beside the F, and hardly on the F itself.", "At 1 of the 6 sites a carrier lies mainly on the film's atoms beyond the defect's first neighbours at charge 0 and −1, in a trap that the film has anyway or that the defect made.", "At 1 of the 6 sites a carrier lies mainly on the film's atoms beyond the defect's first neighbours at charge −1, in a trap that the film has anyway or that the defect made."]}, {"charges": "+1/−1", "above_valence_edge_in_hse06_ev": {"mean": 4.11, "standard_deviation": 0.45, "sites": 6}, "below_conduction_edge_in_hse06_ev": {"mean": 1.63, "standard_deviation": 0.42, "sites": 6}, "above_valence_edge_by_site_in_hse06_ev": [4.73, 4.01, 4.32, 3.47, 4.34, 3.78], "above_valence_edge_where_all_carriers_are_on_or_beside_the_defect_in_hse06_ev": {"mean": 3.9, "standard_deviation": 0.37, "sites": 4}, "above_valence_edge_in_r2scan_ev": {"mean": 3.24, "standard_deviation": 0.46, "sites": 6}, "notes_on_hse06": ["At 2 of the 6 sites a carrier lies mainly on the film's atoms beyond the defect's first neighbours at charge −1, in a trap that the film has anyway or that the defect made."]}], "vertical_levels": [{"from_charge": "0", "to_charge": "+1", "above_valence_edge_in_hse06_ev": {"mean": 1.2, "standard_deviation": 0.37, "sites": 3}, "below_conduction_edge_in_hse06_ev": {"mean": 4.54, "standard_deviation": 0.23, "sites": 3}, "above_valence_edge_by_site_in_hse06_ev": [null, null, 1.42, 1.4, null, 0.77], "notes_on_hse06": ["At 3 of the 6 sites there is no value, as a carrier lay away from the defect, the orbital nearest the gap wasn't the defect's, the changed state wasn't found on it, or a calculation failed. The mean leaves such sites out."]}, {"from_charge": "0", "to_charge": "−1", "above_valence_edge_in_hse06_ev": {"mean": 5.91, "standard_deviation": 0.42, "sites": 3}, "below_conduction_edge_in_hse06_ev": {"mean": -0.17, "standard_deviation": 0.3, "sites": 3}, "above_valence_edge_by_site_in_hse06_ev": [null, null, 6.08, 6.22, null, 5.44], "notes_on_hse06": ["At 3 of the 6 sites there is no value, as a carrier lay away from the defect, the orbital nearest the gap wasn't the defect's, the changed state wasn't found on it, or a calculation failed. The mean leaves such sites out.", "At 2 of the 6 sites it lies within the conduction band."]}, {"from_charge": "−1", "to_charge": "0", "above_valence_edge_in_hse06_ev": {"mean": 0.72, "standard_deviation": 0.42, "sites": 2}, "below_conduction_edge_in_hse06_ev": {"mean": 4.94, "standard_deviation": 0.3, "sites": 2}, "above_valence_edge_by_site_in_hse06_ev": [null, 1.02, null, null, null, 0.42], "notes_on_hse06": ["At 4 of the 6 sites there is no value, as a carrier lay away from the defect, the orbital nearest the gap wasn't the defect's, the changed state wasn't found on it, or a calculation failed. The mean leaves such sites out."]}], "u_by_charge_in_hse06_ev": {"0": {"mean": -2.07, "standard_deviation": 1.04, "sites": 2}}, "states_in_hse06": [{"charge": "+1", "sites_where_it_is_the_lowest_of_the_charges_tried_somewhere_in_the_gap": 6, "sites_by_unpaired_electrons": {"0": 6}, "bonds_of_the_added_F": {"Si": {"mean_number": 1.3, "mean_length_angstrom": 1.72}, "Al": {"mean_number": 0.7, "mean_length_angstrom": 1.97}}, "formation_energy_in_hse06_ev": {"mean": -2.32, "standard_deviation": 0.6, "sites": 6}, "formation_energy_in_r2scan_ev": {"mean": -1.44, "standard_deviation": 0.6, "sites": 6}}, {"charge": "0", "sites_by_where_its_carriers_lie": {"some trapped elsewhere in the film": 3, "on or beside the defect": 3}, "sites_where_it_is_the_lowest_of_the_charges_tried_somewhere_in_the_gap": 1, "sites_by_unpaired_electrons": {"1": 6}, "sites_by_element_with_most_spin": {"Si": 4, "Al": 2}, "the_guests_spin_and_bonds_are_of": "the 3 of these sites with no carrier elsewhere", "spin_on_the_added_F_where_the_state_has_unpaired_electrons": {"mean": 0.13, "standard_deviation": 0.04, "sites": 3}, "bonds_of_the_added_F": {"Si": {"mean_number": 1.0, "mean_length_angstrom": 1.77}, "Al": {"mean_number": 0.7, "mean_length_angstrom": 1.86}}, "formation_energy_in_hse06_ev": {"mean": 2.44, "standard_deviation": 0.45, "sites": 6}, "formation_energy_in_r2scan_ev": {"mean": 2.44, "standard_deviation": 0.39, "sites": 6}}, {"charge": "−1", "sites_by_where_its_carriers_lie": {"on or beside the defect": 4, "some trapped elsewhere in the film": 2}, "sites_where_it_is_the_lowest_of_the_charges_tried_somewhere_in_the_gap": 6, "sites_by_unpaired_electrons": {"0": 6}, "the_guests_spin_and_bonds_are_of": "the 4 of these sites with no carrier elsewhere", "bonds_of_the_added_F": {"Al": {"mean_number": 1.2, "mean_length_angstrom": 1.88}, "Si": {"mean_number": 0.8, "mean_length_angstrom": 1.75}}, "formation_energy_in_hse06_ev": {"mean": 5.9, "standard_deviation": 0.83, "sites": 6}, "formation_energy_in_r2scan_ev": {"mean": 5.04, "standard_deviation": 0.84, "sites": 6}}], "film": {"cells": 6, "atoms_in_a_cell": {"Al": 28, "O": 70, "Si": 14}, "atoms_of_all_its_cells_by_number_of_bonds_in_r2scan": {"Al": {"4": 94, "5": 68, "6": 6}, "O": {"2": 172, "3": 244, "4": 4}, "Si": {"4": 80, "5": 4}}, "density_in_r2scan_rvv10_g_per_cm3": 2.79, "static_dielectric_constant_in_r2scan": 6.5, "electronic_dielectric_constant_in_r2scan": 2.54, "gap_in_hse06_ev": 5.74, "gap_in_r2scan_ev": 4.6, "cells_found_to_trap_one_hole_stably_with_nothing_added_in_hse06": "6 of 6", "level_of_that_hole_above_valence_edge_in_hse06_ev": {"mean": 0.53, "standard_deviation": 0.25, "sites": 6}, "cells_found_to_trap_one_electron_stably_with_nothing_added_in_hse06": "3 of 6"}, "notes_on_the_results": {"warnings": ["HSE06 often shares a hole between two O in silica, as at five of our six sites of Al there, where spin resonance finds it on one."]}, "run_times": ["a batch of r²SCAN relaxations in our DFT code, 86 runs (112 atoms): 14 to 935 s each on 16 vCPUs (AMD EPYC).", "a batch of r²SCAN single points in our DFT code, 6 runs (112 atoms): 9 to 12 s each on 16 vCPUs (AMD EPYC).", "a batch of HSE06 relaxations in our DFT code, 34 runs (2 to 112 atoms): 12 to 1,029 s each on 16 vCPUs (AMD EPYC, Intel Xeon).", "a batch of HSE06 single points in our DFT code, 11 runs (112 atoms): 20 to 2,812 s each on 16 vCPUs (AMD EPYC)."]}